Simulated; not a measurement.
{"formula": "Na2CeSn3Se6", "space_group": "C2/m", "property": "relaxed structure and formation energy", "method": {"name": "r²SCAN+rVV10", "program": "dft", "known_error": "On compounds with a large volume per atom in our tests, it missed measured formation enthalpies by 0.06 eV per atom and volumes by 1.7% on average. Its competing phases and elements may have used any of our builds. Put on one zero, their energies agreed within 0.13 meV per atom in nine of ten, but about one magnetic run in fifty ended in another state."}, "notes": ["A learned potential took the relaxation's first steps, and DFT finished it. No distortion of lower symmetry was looked for, except any that an order of spins or orbitals brings, so the crystal may be unstable against one.", "The values with spin–orbit coupling rest on a further run, with no atom moved. All the others leave it out.", "The hull is built from a list of measured and predicted phases of these elements, in the same method. Most of those were relaxed by a learned potential and then loosely by DFT, which in a few left the potential's cell as it was.", "A label such as Sn1 counts that element's sites, in the structure's order.", "The formation energy is relative to bcc Na, fcc Ce, grey Sn and trigonal Se.", "Our list of phases has no other structure of this formula, so none was compared.", "r²SCAN leaves the 4f electron of trivalent Ce at the Fermi level, which can make an insulator a metal. A partly filled 4f shell has several states in r²SCAN, and a calculation can end in one that is up to 0.1 eV per atom above the lowest."], "caution": "Some of these results are doubtful; see the notes after them.", "structure": {"cell": {"a": 7.244, "b": 12.506, "c": 7.42, "beta": 108.53}, "sites": [["Na", "4g", 0, 0.3322, 0], ["Ce", "2a", 0, 0, 0], ["Sn", "2d", 0, 0.5, 0.5], ["Sn", "4h", 0, 0.1645, 0.5], ["Se", "4i", 0.2329, 0, 0.744], ["Se", "8j", 0.2397, 0.1574, 0.2414]], "relaxed_in": "r²SCAN+rVV10", "before_relaxation": {"source": "a calculated one from the Alexandria database", "space_group": "C2/m", "cell": {"a": 7.345, "b": 12.699, "c": 7.485, "beta": 108.65}, "sites": [["Na", "4g", 0, 0.3317, 0], ["Ce", "2a", 0, 0, 0], ["Sn", "2d", 0, 0.5, 0.5], ["Sn", "4h", 0, 0.1639, 0.5], ["Se", "4i", 0.2308, 0, 0.7449], ["Se", "8j", 0.2384, 0.156, 0.242]]}}, "values": {"formation_energy_eV_per_atom": -1.041, "energy_above_hull_meV_per_atom": 45, "cohesive_energy_eV_per_atom": 3.81, "band_gap_eV": 0.42, "gap_is_direct": false, "least_direct_gap_eV": 0.43, "density_g_per_cm3": 5.29, "volume_Å3_per_atom": 26.56, "magnetic_order": "none", "formation_energy_with_spin_orbit_eV_per_atom": -1.036, "band_gap_with_spin_orbit_eV": 0.35, "least_direct_gap_with_spin_orbit_eV": 0.36, "dimensions_of_bonding": 3, "is_polar": false, "nearest_neighbours_Å": {"Ce–Se": 2.85, "Sn–Se": 2.9, "Na–Se": 2.99}, "neighbours": {"Na": "6 Se (2 at 2.99, 2 at 3.00 and 2 at 3.07 Å) [NaSe₆ octahedron, angles 87 to 94°]", "Ce": "6 Se (4 at 2.85 and 2 at 2.91 Å) [CeSe₆ octahedron]", "Sn1": "6 Se (4 at 2.97 and 2 at 3.04 Å) [SnSe₆ octahedron, angles 83 to 97°]", "Sn2": "6 Se (2 at 2.90, 2 at 2.97 and 2 at 3.15 Å) [SnSe₆ octahedron, angles 85 to 93°]", "Se1": "3 Sn (2 at 2.90 and 1 at 3.04 Å), 1 Ce at 2.91 Å and 2 Na at 3.07 Å", "Se2": "1 Ce at 2.85 Å, 3 Sn (2 at 2.97 and 1 at 3.15 Å) and 2 Na at 2.99 and 3.00 Å"}, "lowest_mixture_of_other_formulas": [{"formula": "SnSe", "space_group": "Pnma", "share_of_atoms": 0.417, "formation_energy_eV_per_atom": -0.478, "structure_is_from": "the Materials Project"}, {"formula": "NaCeSe2", "space_group": "R-3m", "share_of_atoms": 0.333, "formation_energy_eV_per_atom": -1.948, "structure_is_from": "the Materials Project"}, {"formula": "Na2SnSe3", "space_group": "C2/c", "share_of_atoms": 0.25, "formation_energy_eV_per_atom": -0.949, "structure_is_by_analogy": true}], "energy_above_that_mixture_meV_per_atom": 45}, "notes_on_the_results": {"notes": ["With a gap as narrow as this crystal's, r²SCAN+rVV10 can put the wrong valley lowest, as it does in Ge.", "Through its 6 Se, Na shares edges with 3 Na, 3 Ce and 6 Sn, and corners with 6 Sn. Through its 6 Se, Ce shares edges with 6 Na and 6 Sn, and corners with 6 Sn. Through its 6 Se, each Sn shares edges with 4 Na, 2 Ce and 6 Sn, and corners with 4 Na and 2 Ce.", "No moments survive from a start with parallel spins.", "The band gap is indirect, from the zone-boundary point k = (0, 0, 0.5) to a point near k = (0.26, 1, −0.39). The least direct gap lies at the zone-boundary point k = (0, 0, 0.5). Here k is in the reciprocal axes of the conventional cell.", "In r²SCAN+rVV10, a gap as narrow as this crystal's is often half the real one, or less.", "Its Ce comes out tetravalent, with no moment, which is doubtful in a compound without N, O, F or Cl: in our tests Ce was trivalent in all 30 such compounds that had a gap and a measured structure, though most of their formulas ask for that. So the real crystal, if it exists, may have moments on Ce, and then a narrower gap or none, whatever the method's usual error."]}, "run_times": {"relaxation_and_ground_state": ["The learned potential PET-MAD, first guess at the structure, which DFT may not use (12 atoms): 8 s on 4 vCPUs (AMD EPYC).", "r²SCAN+rVV10 single point, 2 runs (12 atoms): 19 s (36 k-points) and 24 s (3×3×3 k-mesh, spin-polarised) on 4 vCPUs (Intel Xeon).", "r²SCAN+rVV10 single point, 2 runs (12 atoms): 12 s (5×5×5 k-mesh) and 26 s (192 k-points) on 16 vCPUs (Intel Xeon).", "r²SCAN+rVV10 relaxation (12 atoms, 4×4×4 k-mesh, 7 steps): 22 s on 16 vCPUs (Intel Xeon).", "r²SCAN+rVV10 single point with band energies, 2 runs (12 atoms, 84 k-points): 13 s (bands at 26 k-points) and 31 s (bands at 152 k-points) on 16 vCPUs (Intel Xeon).", "r²SCAN+rVV10+SOC single point with band energies (12 atoms, 36 k-points, bands at 12 k-points): 12 s on 16 vCPUs (Intel Xeon).", "Together these used 34 vCPU-minutes."]}}